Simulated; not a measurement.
{"material": "amorphous Ge₁₈Te₄₄Se₃₈", "nominal_atomic_percent": {"Ge": 18.0, "Se": 38.0, "Te": 44.0}, "how_its_cells_were_made": "A learned potential (a NEP) cooled 6 melts of about 100 atoms (starting temperature 1200 K) at 0.7 K/ps, under 0.3 GPa, and another, PET-MAD, annealed them. VASP, in r²SCAN+rVV10 without spin, then relaxed each glass's atoms and volume at 0 K. The melts were cooled under a load, which was chosen to bring six trial glasses near their measured densities. So fast a quench leaves more disorder than a real glass has, and the composition may really crystallise or unmix.", "cell": "Number 1 of 6. One cell's values scatter about the glass's.", "atoms_in_the_cell": {"Ge": 18, "Se": 38, "Te": 44}, "structure": {"method": "A learned potential's quench, last relaxed in r²SCAN+rVV10 by our DFT code.", "cubic_cell_side_angstrom": 15.057, "positions_angstrom": {"Ge": [[7.62, 13.45, 5.45], [12.74, 2.69, 9.12], [9.72, 2.65, 10.18], [11.5, 13.19, 14.44], [8.35, 4.96, 0.18], [14.36, 8.4, 10.74], [11.9, 0.99, 1.39], [6.89, 2.91, 11.23], [13.25, 11.61, 11.81], [8.05, 7.76, 13.84], [9.73, 8.08, 5.78], [11.64, 14.67, 11.18], [1.56, 7.2, 13.31], [11.02, 4.36, 2.34], [0.67, 2.7, 9.07], [12.26, 12.35, 8.52], [1.52, 9.77, 0.01], [12.18, 7.35, 3.99]], "Se": [[9.25, 0.03, 6.03], [10.27, 12.65, 1.32], [10.65, 3.03, 8.04], [1.58, 10.1, 2.4], [9.98, 6.42, 14.31], [1.4, 12.07, 14.44], [13.84, 13.93, 11.65], [10.02, 13.99, 12.75], [7.8, 9.81, 14.91], [11.4, 3.1, 0.36], [8.67, 4.53, 11.08], [11.25, 6.22, 5.89], [1.28, 7.06, 10.96], [8.43, 11.71, 4.04], [10.53, 9.02, 3.69], [14.14, 1.07, 8.21], [11.81, 2.09, 11.41], [5.91, 14.46, 4.13], [11.57, 10.91, 10.32], [12.5, 11.09, 13.99], [5.24, 3.2, 2.2], [8.25, 2.67, 14.46], [14.82, 8.23, 14.55], [1.43, 15.04, 5.56], [3.34, 8.6, 14.08], [10.97, 14.35, 8.95], [0.24, 10.48, 11.42], [5.43, 10.63, 10.43], [6.11, 2.65, 13.47], [7.58, 7.18, 5.14], [8.19, 8.01, 11.47], [12.59, 6.09, 2.04], [8.1, 0.97, 10.39], [2.07, 5.01, 14.12], [14.16, 4.53, 9.41], [6.39, 6.18, 14.68], [8.72, 4.92, 2.54], [13.17, 14.83, 14.88]], "Te": [[1.52, 1.91, 11.44], [13.42, 8.13, 8.32], [11.46, 11.55, 6.19], [6.68, 10.02, 6.7], [6.1, 11.29, 2.84], [5.04, 12.4, 12.4], [2.77, 1.26, 14.86], [14.97, 5.64, 5.79], [2.67, 13.22, 11.35], [14.12, 10.58, 2.57], [12.6, 13.76, 4.92], [6.34, 8.76, 1.84], [5.13, 3.2, 9.36], [11.49, 6.37, 9.86], [7.98, 2.21, 5.31], [3.11, 12.57, 1.26], [5.39, 4.3, 4.48], [3.45, 14.96, 9.33], [3.91, 10.17, 5.38], [0.04, 10.35, 7.01], [6.92, 5.82, 7.17], [3.09, 1.77, 2.43], [4.73, 14.32, 14.89], [3.25, 13.72, 6.83], [5.55, 1.04, 6.04], [4.45, 7.08, 4.13], [1.24, 4.37, 3.66], [14.6, 8.21, 4.35], [4.29, 5.66, 10.18], [7.88, 10.46, 11.04], [14.84, 12.74, 8.41], [5.56, 7.84, 8.63], [6.61, 12.6, 7.73], [12.45, 7.45, 12.21], [2.58, 9.28, 7.71], [13.6, 1.59, 3.27], [0.15, 13.12, 4.26], [9.34, 9.36, 7.96], [11.63, 3.01, 4.49], [2.54, 6.33, 2.3], [0.2, 3.57, 13.17], [2.21, 5.82, 7.54], [9.59, 15.02, 1.9], [2.41, 3.08, 7.17]]}}, "density": {"method": "The volume that VASP's r²SCAN+rVV10 gave after the learned potential's quench.", "known_error": "It was about 4% under the measured density in 32 chalcogenide glasses and films.", "g_per_cm3": 4.83}, "thermal_conductivity": {"method": "Calculated by the harmonic theory of Allen and Feldman, in r²SCAN+rVV10 without spin, by our plane-wave PAW DFT code. That relaxed the cell's atoms again at its volume, to 0.003 eV/Å, and found its force constants by perturbation theory, at 300 eV and Γ. They were interpolated to 4×4×4 wavevectors, with the long-ranged forces of the Born charges. A mode's diffusivity sums its couplings to the others by the heat flux, and we gave that sum's delta function a Gaussian's standard deviation of 0.31 meV, which is four spacings of the lower half of the modes. The modes have Bose–Einstein statistics, and the structure is frozen at every temperature. Anharmonicity, the long free paths of sound waves, any electrons' heat and a film's interfaces are left out.", "known_error": "It usually reads low, and it failed its check on changes. For about 35 chalcogenide glasses and films at room temperature, it gave a median of about 0.75 of the measured value, and 0.6 to 1.15 for eight in ten. Most bulk selenides read about 0.7, as did Ge₂Sb₂Te₅, the best-measured film, while one laboratory's films and two Te-rich glasses mostly read high. It followed the changes among bulk Ge–Ga–Se glasses, but among like tellurides it did worse than assuming none. Other temperatures are unchecked, and many such glasses soften or crystallise below 600 K.", "at_300_k_w_per_m_k": 0.116, "along_x_y_and_z_at_300_k_w_per_m_k": [0.0993, 0.131, 0.116], "by_temperature_w_per_m_k": {"100 K": 0.109, "150 K": 0.113, "200 K": 0.114, "250 K": 0.115, "300 K": 0.116, "400 K": 0.116, "500 K": 0.116, "600 K": 0.116}}, "dielectric_response": {"method": "Perturbation theory in r²SCAN+rVV10 by our DFT code, on one shifted k-point, with the ions' part from the harmonic modes at Γ. One soft mode can dominate that part in a cell.", "known_error": "These weren't checked against measurements, and defect levels in a quenched cell's gap can inflate them. In 99 chalcogenide cells the electronic constant was a median 6% above that of a method in VASP, and the static one 9%. In this cell, the program warned that the k-points may be too few for this response.", "electronic_dielectric_constant": 10.8, "static_dielectric_constant": 19.5, "mean_born_charges_e": {"Ge": 2.47, "Se": -1.31, "Te": 0.12}}, "run_times": ["r²SCAN+rVV10 relaxation, perturbation theory with a field and Allen–Feldman sums in our DFT code (100 atoms): 3,142 s on 16 vCPUs (AMD EPYC)."]}